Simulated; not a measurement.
{"formula": "BeGeN2", "space_group": "Pna2_1", "property": "large polarons", "method": {"name": "r²SCAN, by Fröhlich's model and Feynman's solution of it, from the band masses, the Born charges and the vibrations at Γ", "program": "dft", "known_error": "In our tests on six simple semiconductors and halides, the electrons' coupling lay within 20% of the value that follows from measurements in five (listed by Devreese, arXiv:cond-mat/0004497) and was half of it in CuCl (whose measured phonon we took from memory), and holes, edges of d or f bands and compounds of Pb, Bi or Po weren't tested."}, "notes": ["Masses are in electron masses, at the polar phonons' energy from each band edge, and α is the Fröhlich coupling. The model leaves out short-range forces, which can trap a carrier whatever its α.", "The remaining notes are on the crystal's structure and ground state.", "The gap in r²SCAN is typically 20 to 30% too narrow, by our tests."], "structure": {"cell": {"a": 5.144, "b": 5.906, "c": 4.837}, "sites": [["Be", "4a", 0.0803, 0.1251, 0], ["Ge", "4a", 0.09, 0.6245, -0.0002], ["N", "4a", 0.0739, 0.1171, 0.366], ["N", "4a", 0.0892, 0.6326, 0.3856]], "relaxed_in": "r²SCAN", "starting_structure": "a calculated one from the Materials Project"}, "values": {"electron_frohlich_coupling": 0.646, "electron_polaron_binding_meV": 70, "electron_polaron_mass_m_e": 0.41, "hole_frohlich_coupling": 1.3, "hole_polaron_binding_meV": 141, "hole_polaron_mass_m_e": 1.9, "mean_longitudinal_polar_phonon_meV": 107}, "ground_state": {"method": "r²SCAN", "program": "dft", "energy_above_hull_meV_per_atom": 0, "magnetic_order": "none"}, "notes_on_the_results": {"notes": ["ε∞ is 4.93 and ε₀ is 9.15, and 1/ε∞ − 1/ε₀, as a mean over directions, is 0.0936. The longitudinal polar modes that screen most lie between 87 and 115 meV.", "Electrons, at Γ: the conductivity mass is 0.37, and α uses ⟨√m⟩² = 0.37. Summed over the polar modes, α is 0.65, and with a mean phonon of 107 meV the length √(ħ/2mω) is 9.8 Å. The polaron is bound by 69.6 meV, and its mass is 0.41.", "Holes, at Γ: the conductivity mass is 1.5, and α uses ⟨√m⟩² = 1.5. Summed over the polar modes, α is 1.30, and with a mean phonon of 107 meV the length √(ħ/2mω) is 4.9 Å. That is only a few atomic spacings, so the model's values are rough. The polaron is bound by 141 meV, and its mass is 1.9."]}, "run_times": {"this_property": ["r²SCAN DFPT Γ-point phonons, permittivity and Born charges with their ground state (16 atoms, 72 k-points, 288-point k-mesh for the field's response in a reduced basis): 5.0 min on 16 vCPUs (AMD EPYC).", "r²SCAN single point with band energies (16 atoms, 72 k-points, bands at 56 k-points): 33 s on 4 vCPUs (Intel Xeon).", "Together these used 82 vCPU-minutes."]}}